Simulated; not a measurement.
{"step": "HCOOH* → HCOO* + H*", "covered_by": "cymene*, 1 in the cell, or 0.6 a nm²", "abbreviations": {"cymene": "p-cymene, C10H14"}, "face": "Ru(0001)", "about": "Part of a network of reactions for the thermal atomic layer deposition of Ru on itself. The slab was cut from the crystal at rev-vdW-DF2's lattice (a = 2.711, c = 4.276 Å), and is 6.4 Å thick, with its lowest 50% of atoms held. In rev-vdW-DF2's tests of this slab with Cl, CO and an adatom, a finer k-mesh than the energies' moved an energy of adsorption by up to 0.01 eV (0.5%), a wider cell (where the site was the same) by 0.01 eV (0.6%), and more held layers by 0.07 eV (3.3%), where the percentages are of those energies' mean size.", "method": "Plane-wave PAW DFT in our DFT code. rev-vdW-DF2 made the structures and vibrations, from starts that learned potentials proposed, and r²SCAN+rVV10, optB88-vdW and RPBE are single points on those structures. optB88-vdW is close kin to rev-vdW-DF2, so their agreement shows little. RPBE has no dispersion, so it binds large fragments too weakly, to the slab and to each other. A star marks what is adsorbed. Energies are electronic, with no zero-point energy unless they say so. PET-MAD ran with D3 dispersion. The slab is Ru100, with its lowest 50 atoms held, in a cell of 1.59 nm² by 25 Å, with a dipole correction. Its k-mesh is 2×2 shifted for structures and 3×3 shifted for energies, which are extrapolated from a Gaussian smearing of 0.2 eV. Each energy had a search for lower electronic states. rev-vdW-DF2's also tested for a magnet, and the other methods have spin only where it found one. In a bond or a structure the slab's atoms are marked (s) and the layer's (l), and z is from the slab's highest atom under the layer alone. Atoms count as bonded within 1.22 times the sum of their covalent radii plus 0.1 Å, and hollows of different stacking aren't told apart. Wavenumbers are with the slab held still, so by the reduced mass the stretch of a bond to one of its atoms is too low, by up to about half where that atom is much the lighter. The layer is held still too, so the stretch of a heavy atom's bond to one of its light atoms can be several times too low. The layer's copies are spectators, and whatever the equation names is added to them. Every structure has that same count, which stay whole on the slab but are arranged anew, and its energy is taken against the layer alone, as its own search arranged it, which needn't be the lowest way. What is added can squeeze the spectators into the rest of a small cell, which can cost more than on a wide face at this coverage. Only a metal atom that is added, bare or in a complex, may bond to spectators, and not if one of its ligands is their like. Any other bond to one counts as another species, and so as another step. Whether such a layer would form, or last at a process's temperature, isn't tested here. Each reactant and product is at its lowest found, in a cell of its own with the whole layer.", "the_layer_alone_in_rev-vdW-DF2": {"copies_by_their_bonds": {"C to 1 Ru (×5); H to 1 Ru": 1}}, "search": "The learned potential PET-MAD began 18 scans and 40 guesses with the bonds half made, tried tops in 64 further arrangements of the spectators, and refined the lowest. DFT tried 3 of its lowest paths, and a lower one may exist. Moves between sites, of the spectators too, are taken to be faster than the step.", "known_errors": ["Against 15 barriers of small molecules on Ru, Rh, Ir and NiAl, derived from measurements (three are those of functionals that match molecular beams, one of them RPBE), the mean absolute error was 0.41 eV (46% of the mean size) in rev-vdW-DF2, 0.50 (55%) in r²SCAN+rVV10, 0.35 (39%) in optB88-vdW and 0.16 (18%) in RPBE. On average rev-vdW-DF2 put the 7 from the gas 0.56 eV (77%) too low, the 5 splittings on the surface 0.29 eV (31%) too low and the 3 recombinations 0.28 eV (22%) too high. In rev-vdW-DF2, 29 differences between them of over 0.2 eV (0.87 on average) were 58% off, and 86% had the right sign. So rev-vdW-DF2 missed our pass mark (0.2 eV and 25%, with differences under 50% off and 85% right in sign). RPBE met it. Trends between faces are barely tested. No measured case had a halogen, a precursor or a large ligand, or was on Mo or a silicide.", "That check is of clean faces. Among spectators only two values were checked, water's binding among O on Ru and CO's barrier to burning among O on Rh (with 0.44 of a layer, against the measured 0.5), and the mean absolute error was 0.18 eV (20% of the mean size) in rev-vdW-DF2, 0.33 (37%) in r²SCAN+rVV10, 0.18 (21%) in optB88-vdW and 0.27 (30%) in RPBE. These are too few for a pass.", "A lower arrangement may exist. A fragment that is no step's reactant has seldom had such a start.", "Of 161 random states and tops on covered faces, a search twice as long from another seed found one lower by over 0.1 eV for 29 (18%), by 1.12 eV at most, and only a higher one for 25. It found one for 1 of the 2 that had none.", "In 14 random cases with no spin in the narrower cells, VASP's r²SCAN+rVV10 gave the saddles' heights over their two ends within 0.008 eV of this program's on average (1.0% of their mean size), and 0.04 eV at worst."], "outcome": "The top is a saddle that was converged on DFT's forces, with a negative curvature along its mode. DFT relaxations from its two sides gave the structures before and after it. Those could stop at 0.05 eV/Å, so either may be a shelf and no true minimum.", "top_above_the_reactants_eV": {"covered": {"rev-vdW-DF2": 0.24, "r²SCAN+rVV10": 0.26, "optB88-vdW": 0.25, "RPBE": 0.32, "range": "0.08 eV, 30% of their mean size (0.02 eV without RPBE)"}, "clean": {"rev-vdW-DF2": 0.31, "r²SCAN+rVV10": 0.32, "optB88-vdW": 0.33, "RPBE": 0.39}}, "top_above_the_free_molecule_eV": {"covered": {"rev-vdW-DF2": -0.55, "r²SCAN+rVV10": -0.71, "optB88-vdW": -0.58, "RPBE": 0.25, "range": "0.96 eV, 184% of their mean size (0.16 eV without RPBE)", "signs": "differ, but only by RPBE's"}, "clean": {"rev-vdW-DF2": -0.53, "r²SCAN+rVV10": -0.7, "optB88-vdW": -0.54, "RPBE": 0.2}}, "top_above_the_products_eV": {"covered": {"rev-vdW-DF2": 1.33, "r²SCAN+rVV10": 1.49, "optB88-vdW": 1.35, "RPBE": 1.18, "range": "0.31 eV, 23% of their mean size (0.16 eV without RPBE)"}, "clean": {"rev-vdW-DF2": 1.39, "r²SCAN+rVV10": 1.55, "optB88-vdW": 1.39, "RPBE": 1.24}}, "reaction_energy_eV": {"covered": {"rev-vdW-DF2": -1.09, "r²SCAN+rVV10": -1.23, "optB88-vdW": -1.1, "RPBE": -0.86, "range": "0.37 eV, 35% of their mean size (0.14 eV without RPBE)", "signs": "agree"}, "clean": {"rev-vdW-DF2": -1.07, "r²SCAN+rVV10": -1.23, "optB88-vdW": -1.06, "RPBE": -0.86}}, "rise_of_the_top_from_the_clean_face_eV": {"rev-vdW-DF2": -0.02, "r²SCAN+rVV10": -0.01, "optB88-vdW": -0.04, "RPBE": 0.05, "range": "0.09 eV, of values near zero (0.03 eV without RPBE)", "signs": "differ, but only by RPBE's"}, "rates": {"about": "By transition-state theory, at kT/h over the highest in free energy of the top and the two sides, with no tunnelling, diffusion or count of equivalent paths. Where two fragments meet, a constant is per site, and is to be multiplied by both coverages. The adsorbate's atoms vibrate harmonically on a rigid slab, with imaginary modes and those under 50 cm⁻¹ raised to that, which understates the entropy of what is loosely bound. They leave out the layer's own vibrations and the entropy of its arrangements.", "°C": [200, 300, 400], "forward": {"rev-vdW-DF2_zero_point_change_to_the_top_eV": -0.19, "rev-vdW-DF2_prefactor_over_the_top_at_300_°C_per_s": "8.6e+12", "log10_rate_constant_per_s": {"rev-vdW-DF2": [12.3, 12.5, 12.6], "r²SCAN+rVV10": [12.1, 12.3, 12.5], "optB88-vdW": [12.2, 12.4, 12.5], "RPBE": [11.4, 11.8, 12.0], "range": [0.9, 0.7, 0.6], "range_without_RPBE": [0.2, 0.2, 0.1]}}, "backward": {"rev-vdW-DF2_zero_point_change_to_the_top_eV": -0.08, "rev-vdW-DF2_prefactor_over_the_top_at_300_°C_per_s": "4.0e+13", "log10_rate_constant_per_s": {"rev-vdW-DF2": [0.2, 2.6, 4.3], "r²SCAN+rVV10": [-1.4, 1.3, 3.2], "optB88-vdW": [0.0, 2.5, 4.2], "RPBE": [1.9, 4.0, 5.5], "range": [3.3, 2.7, 2.3], "range_without_RPBE": [1.6, 1.3, 1.1]}}, "from_the_gas": {"about": "Of an ideal gas that is trapped at every collision, and then either leaves or takes this step, on 15 sites a nm². It assumes a free way to where the path begins, which may be a ready hole in the layer, so the real chance may be orders of magnitude lower.", "collisions_per_site_and_s_at_10_Pa": [12000.0, 11000.0, 10000.0], "log10_chance_per_collision_if_the_way_in_is_free": {"rev-vdW-DF2": [0.0, 0.0, 0.0], "r²SCAN+rVV10": [0.0, 0.0, 0.0], "optB88-vdW": [0.0, 0.0, 0.0], "RPBE": [-4.8, -4.5, -4.3], "range": [4.8, 4.5, 4.3], "range_without_RPBE": [0.0, 0.0, 0.0]}}}, "in_rev-vdW-DF2": {"apart": {"HCOOH*": "O to 1 Ru", "H*": "H to 3 Ru", "HCOO*": "O to 1 Ru (×2)"}, "along_the_path": {"before": {"eV_against_the_top_on_the_structures_mesh": -0.23, "parting_O4–H5_Å": 1.03, "bonded": "O to 1 Ru"}, "top": {"eV_against_the_top_on_the_structures_mesh": 0.0, "parting_O4–H5_Å": 1.4, "bonded": "O to 1 Ru; H to 2 Ru"}, "after": {"eV_against_the_top_on_the_structures_mesh": -1.25, "parting_O4–H5_Å": 3.31, "bonded": "O to 1 Ru (×2); H to 3 Ru"}}, "at_the_top": {"bonds_to_the_slab_Å": {"O1–Ru(s)": [2.12], "H5–Ru(s)": [1.98, 1.99]}, "own_bonds_Å": {"O1–C2": 1.27, "C2–H3": 1.11, "C2–O4": 1.27}, "bader_charge_e": -0.44, "bader_charges_e": {"O1": -1.13, "C2": 1.58, "H3": 0.06, "O4": -1.08, "H5": 0.13}, "work_function_eV": {"the_layer_alone": 4.25, "with_it": 4.17}, "wavenumbers_cm-1": "967i 62 71 111 230 295 305 606 703 812 963 1292 1326 1538 2901", "to_the_nearest_spectators_Å": ["O1–H(l) 2.82"], "structure_Å": "O1 0.00 0.00 2.12; C2 0.01 -0.94 2.96; H3 0.05 -0.63 4.03; O4 -0.03 -2.19 2.75; H5 -0.04 -2.41 1.37; Ru(s) -0.05 -0.18 0.00; Ru(s) -1.43 -2.57 -0.05; Ru(s) 1.32 -2.57 -0.05; H(l) -2.03 1.89 2.61"}}, "notes": ["Some of the clean face's values are from a cell of another width."], "doubts": ["The barrier to getting through the layer from the gas has no estimate here, and may be what limits this step."], "run_times": ["a search for a fragment's layers with the learned potential PET-MAD (244 atoms): 3,726 s on 16 vCPUs (AMD EPYC).", "anneals by molecular dynamics, and relaxations with a learned potential, and not DFT (124 atoms): 136 s on one shared H100.", "relaxations with a learned potential, and not DFT (124 atoms): 2 s on one shared H100.", "rev-vdW-DF2 relaxation of a slab in our DFT code, 5 runs (124 atoms): 252 to 509 s each on 16 vCPUs (AMD EPYC).", "a run of our DFT code that needed more memory (124 atoms): 637 s on 16 vCPUs (AMD EPYC).", "rev-vdW-DF2 single point on a slab in our DFT code, with a search for lower electronic states (124 atoms): 344 s on 32 vCPUs (AMD EPYC).", "a search for a fragment's poses with the learned potential PET-MAD (105 atoms): 618 s on 16 vCPUs (AMD EPYC).", "a search for a step's saddles with the learned potential PET-MAD, 2 runs (105 to 129 atoms): 989 to 1,707 s each on 16 vCPUs (AMD EPYC, Intel Xeon).", "a search for a fragment's poses among spectators with the learned potential PET-MAD (129 atoms): 466 s on 16 vCPUs (Intel Xeon).", "rev-vdW-DF2 search for a saddle and its ends in our DFT code, with the learned potential PET-MAD choosing the steps (129 atoms): 2,443 s on 16 vCPUs (AMD EPYC).", "r²SCAN+rVV10 single point on a slab in our DFT code, with a search for lower electronic states, 2 runs (124 to 129 atoms): 334 to 345 s each on 16 vCPUs (AMD EPYC).", "optB88-vdW single point on a slab in our DFT code, with a search for lower electronic states, 2 runs (124 to 129 atoms): 95 to 160 s each on 16 vCPUs (AMD EPYC).", "RPBE single point on a slab in our DFT code, with a search for lower electronic states, 2 runs (124 to 129 atoms): 77 to 288 s each on 16 vCPUs (AMD EPYC, Intel Xeon).", "rev-vdW-DF2 single point on a slab in our DFT code, with a search for lower electronic states, 2 runs (124 to 129 atoms): 85 to 1,161 s each on 16 vCPUs (AMD EPYC).", "rev-vdW-DF2 force constants of an adsorbate by finite differences in our DFT code (129 atoms): 865 s on 16 vCPUs (AMD EPYC)."]}